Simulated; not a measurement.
{"formula": "La2ScSi2", "space_group": "P4/mbm", "property": "magnetic moments under pressure", "method": {"name": "r²SCAN, from cells of slightly less and more volume with the shape and atoms relaxed, at 0 K", "program": "dft", "known_error": "In our tests of r²SCAN on three strongly magnetic metals, the net moment's fall with pressure was within 12% of the measured one in two of them, but three times too small in YFe₂, and in 29 crystals whose d ln m/d ln V was 1 or more, another meta-GGA found no magnetic order in half, and typically differed by a factor of two in the rest."}, "caution": "The crystal's structure or ground state is in some doubt; see the notes after the results.", "structure": {"cell": {"a": 7.491, "c": 4.561}, "sites": [["La", "4g", 0.1776, 0.6776, 0], ["Sc", "2b", 0, 0, 0.5], ["Si", "4h", 0.3833, 0.8833, 0.5]], "relaxed_in": "r²SCAN", "starting_structure": "a calculated one from the Materials Project"}, "values": {"log_moment_slope_with_log_volume": 5.37, "hydrostatic_bulk_modulus_GPa": 70.3}, "ground_state": {"method": "r²SCAN", "program": "dft", "energy_above_hull_meV_per_atom": 15, "magnetic_order": "ferromagnetic", "kind_of_order_is_decided_in_this_method": false}, "notes_on_the_results": {"notes": ["With 2% less and more volume (steps of 0.02 in ln V), and the shape and atoms relaxed, in the same magnetic order, the pressure changes by +1.46 and −1.35 GPa, which is a bulk modulus of 70.3 GPa. Each 1% of volume changes a by 0.37% and c by 0.26%.", "The integral of the spin density's size, which is 0.10 μB per atom, changes by −11.29% when squeezed and by +10.21% when stretched, so d ln m/d ln V is 5.37. The net moment changes by −0.049 and +0.045 μB per formula unit.", "The remaining notes are on the crystal's structure and ground state.", "The magnetic order is undecided, since the lowest states are too close to rank with confidence. DFT often gives a metal weak moments that the real one lacks, so this one's may not be real."]}, "run_times": {"this_property": ["r²SCAN relaxation in a fixed cell, 5 runs (10 atoms, 350 k-points, spin-polarised): from 13 s (1 step) to 23 s (3 steps) on 16 vCPUs, summing to 1.7 min."]}}